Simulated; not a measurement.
{"formula": "TiWCr2", "space_group": "Fm-3m", "property": "Bader charges", "method": {"name": "r²SCAN, with Bader's analysis of the density", "program": "our DFT code", "known_error": "In our tests on over 100 crystals, our DFT code's and VASP's mean charges of an element differed by 0.01 e in the median, and by about 0.3 e at most, in perchlorates, where our DFT code's match a calculation with all the electrons."}, "notes": ["A Bader charge is not an oxidation state: in a salt it's usually smaller, and in an alloy it also counts how the atoms share the space.", "Our own script averages the atoms' charges, and gives any maximum of the density on a bond between two like atoms of a non-metal or metalloid to those atoms.", "Electrons between the atoms, as in an electride, count as an atom's unless the density has a maximum there.", "The values leave out spin–orbit coupling.", "The remaining notes are on the crystal's structure and ground state.", "r²SCAN puts the magnetic metals Cr, Fe and Co too low in energy beside many of their compounds, so one that has been made can seem unstable, most of all where that element is among its competing phases.", "r²SCAN can give a metal moments that are too large, or that the real one lacks, and can choose the wrong order."], "values": {"mean_charges_e": {"Ti": 1.22, "W": -0.99, "Cr": -0.11}, "mean_basin_volumes_Å3": {"Ti": 9.7, "W": 20.1, "Cr": 12.9}}, "structure": {"cell": {"a": 6.058}, "sites": [["Ti", "4a", 0, 0, 0], ["W", "4b", 0.5, 0.5, 0.5], ["Cr", "8c", 0.25, 0.25, 0.25]], "relaxed_in": "r²SCAN", "starting_structure": "a calculated one from the Alexandria database"}, "ground_state": {"method": "r²SCAN", "program": "our DFT code", "energy_above_hull_meV_per_atom": 125, "magnetic_order": "ferromagnetic"}, "run_times": {"this_property": ["Our DFT code, r²SCAN single point with Bader charges (4 atoms, 16×16×16 k-mesh, spin-polarised): 33 s on 4 vCPUs (AMD EPYC)."]}}